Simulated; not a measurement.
{"formula": "Sc2NiIrAl4", "space_group": "Amm2", "property": "surface energy and work function", "of": {"face": "(1 0 2)", "terminations": ["half a plane of Sc, with Sc at 0.89 Å and Al at 1.40 Å beneath it as cut", "half a plane of Sc, with Al at 0.62 Å beneath it as cut"]}, "method": {"name": "r²SCAN on a slab", "program": "dft", "known_error": "In our r²SCAN tests, work functions were 0.2 eV too low on average and up to 0.7 (37 faces of 16 crystals), and five elements' mean surface energies within 21% of measurement; compounds' are untested."}, "notes": ["The slab has no spin, so any moment that Ni would take up at the face is left out.", "The surface stress is rough: in our test on one face of a metal, it went from 0.8 to 1.9 N/m with the mesh and the thickness.", "The cut leaves half of one plane on each side, and a face that ends in a whole plane can have very different values.", "The slab's two sides differ, so its energy and stress are their means, and any pair of numbers is in the order of the terminations.", "The slab is bare and stoichiometric. A learned potential (PET-OMat) chose its cut and starting positions, from which r²SCAN relaxed it, with its middle held. A reconstruction may have been missed, and no other thickness was tried.", "The values leave out spin–orbit coupling."], "values": {"mean_surface_energy_J_per_m2": 1.8, "work_function_eV": [3.26, 3.98], "mean_tensile_surface_stress_averaged_over_directions_N_per_m": 0.7, "outer_atoms_move_out_from_slab_middle_A": [{"Sc": -0.24}, {"Sc": -0.2}]}, "structure": {"cell": {"a": 6.84, "b": 4.047, "c": 9.549}, "sites": [["Sc", "2a", 0, 0, 0], ["Sc", "2b", 0.5, 0, 0.137], ["Ni", "2a", 0, 0, 0.276], ["Ir", "2b", 0.5, 0, 0.8544], ["Al", "4c", 0.191, 0, 0.7125], ["Al", "4c", 0.2945, 0, 0.4183]], "relaxed_in": "r²SCAN", "starting_structure": "a calculated one from the Open Quantum Materials Database", "slab": {"atoms": 48, "thickness_A": 11.7, "surface_cell": {"a": 4.05, "b": 16.68, "gamma": 90.0}}}, "ground_state": {"method": "r²SCAN", "program": "dft", "energy_above_hull_meV_per_atom": 40, "magnetic_order": "none"}, "notes_on_the_results": {"notes": ["The cut breaks 26.7 Sc–Al (2.96 to 3.23 Å), 8.9 Al–Al (2.90 to 2.91 Å), 5.9 Sc–Ni (2.94 Å), 4.4 Sc–Ir (2.70 to 2.90 Å), 3.0 Ir–Al (2.51 Å), 3.0 Ni–Al (2.43 Å) and 3.0 Sc–Sc (3.66 Å) bonds per nm², for the two new faces together.", "Another cut of this face gives 1.76 J/m², as the mean of its two sides."]}, "run_times": {"this_property": ["The learned potential PET-OMat, first guess at the structure, which DFT may not use (8 atoms): 10 s on 4 vCPUs (AMD EPYC).", "The learned potential PET-OMat, screening and relaxations of candidate slabs, 3 runs (at most 112 atoms): from 28 s (1 face) to 2.9 min (13 faces) on 16 vCPUs, summing to 4.0 min.", "r²SCAN relaxation in a fixed cell, 5 runs (cell with vacuum): from 25 s (16 atoms, 81 k-points, 4 steps) to 1.9 min (48 atoms, 27 k-points, 6 steps) on 16 vCPUs (Intel Xeon), summing to 5.1 min.", "r²SCAN single point, 10 runs: from 20 s (8 atoms, 1,568 k-points) to 2.2 min (48 atoms, 56 k-points, cell with vacuum) on 16 vCPUs, summing to 9.6 min.", "Together these used 5.0 vCPU-hours.", "These runs were for 5 cuts of its faces together."]}}